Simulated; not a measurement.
{"formula": "Nb2AlC", "space_group": "P6_3/mmc", "property": "relaxed structure and ground state", "method": {"name": "r²SCAN-L", "program": "VASP 6.6.1", "in_general": "The crystal is relaxed with density functional theory in VASP, a plane-wave PAW code, using r²SCAN-L, a meta-GGA functional that takes the density's Laplacian in place of the orbitals' kinetic energy, with spin. DFT starts from a learned potential's guess (PET-MAD or PET-OMat) where that lies near the starting structure, and from the starting structure too where the guess goes far. A few collinear magnetic orders are tried wherever a moment survives, and the relaxation keeps the starting symmetry unless such an order lowers it. All this is at 0 K, for perfectly ordered crystals, without zero-point energy, spin–orbit coupling, a Hubbard U or long-range dispersion forces. VASP gives the energies, forces and stresses, and our own optimiser moves the atoms and the cell, with the stress corrected for the finite cutoff. With moments it converges badly in VASP at these settings. In our tests on 16 small magnets a tenth of its runs failed, and only four crystals had a result after four or more hours on 16 CPUs. Four elements that it doesn't take here converged in it to energies that seem too low by over 0.1 eV per atom, and a compound could do the same.", "caveats": ["In our tests this functional took one or more elements, which it isn't run on, to energies that seem too low by over 0.1 eV per atom. A compound could do the same."]}, "values": {"volume_Å3_per_atom": 14.54, "density_g_per_cm3": 6.42, "formation_energy_eV_per_atom": -0.564, "band_gap_eV": 0.0, "magnetic_order": "none"}, "structure": {"cell": {"a": 3.107, "c": 13.906}, "sites": [["Nb", "4f", "1/3", "2/3", 0.5902], ["Al", "2c", "1/3", "2/3", 0.25], ["C", "2a", 0, 0, 0]], "relaxed_in": "r²SCAN-L", "starting_structure": "a calculated one from the Materials Project", "before_relaxation": {"space_group": "P6_3/mmc", "cell": {"a": 3.123, "c": 13.938}, "sites": [["Nb", "4f", "1/3", "2/3", 0.5897], ["Al", "2c", "1/3", "2/3", 0.25], ["C", "2a", 0, 0, 0]]}}, "notes_on_the_results": {"notes": ["Relaxed Nb₂AlC: space group P6_3/mmc, 8 atoms in the primitive cell, 14.54 Å³ per atom, 6.42 g/cm³", "Neighbours: Nb has 3 C at 2.19 Å, 3 Al at 2.86 Å and 9 Nb (3 at 3.08 and 6 at 3.11 Å). Al has 6 Nb at 2.86 Å and 6 Al at 3.11 Å [anticuboctahedron]. C has 6 Nb at 2.19 Å [CNb₆ octahedron].", "Formation energy: −0.564 eV per atom, from bcc Nb (space group Im-3m), fcc Al (space group Fm-3m) and graphite (space group P6_3/mmc).", "Magnetism: no moments. No lower state came from starting with parallel spins.", "Band gap (r²SCAN-L): none, so it is a metal. The density of states at the Fermi level, averaged over about 0.1 eV, is 0.42 per eV per atom."]}, "run_times": {"this_calculation": ["VASP, r²SCAN-L single point, 4 runs (8 atoms): from 2.1 min (300 k-points, light settings) to 7.1 min (300 k-points, spin-polarised, light settings) on 4 vCPUs (AMD EPYC), summing to 18 min.", "The learned potential PET-OMat, finite-difference Hessian to precondition DFT's relaxation, 2 runs (8 atoms): 7 to 12 s each on 4 vCPUs (AMD EPYC).", "VASP, r²SCAN-L relaxation, 2 runs (8 atoms, 4 steps): 3.7 min (300 k-points) and 9.0 min (507 k-points) on 16 vCPUs.", "VASP, r²SCAN-L single point with band energies (8 atoms, 507 k-points, bands at 114 k-points): 3.8 min on 16 vCPUs (AMD EPYC).", "Together these used 5.6 vCPU-hours."]}}